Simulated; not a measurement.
{"formula": "KCdP3O9", "space_group": "P-6c2", "property": "effective masses", "method": {"name": "r²SCAN without spin–orbit coupling or phonons, as the bare bands' conductivity masses, averaged over each edge's carriers at 300 K", "program": "The DFT code and BoltzTraP2 26.3.1", "known_error": "We have no test on bands as narrow as its holes', whose masses depend strongly on the functional, and whose real carriers often hop as small polarons, while in our tests the electrons' masses of 12 semiconductors were 8% off HSE06's."}, "notes": ["A carrier's mass is the harmonic mean over directions.", "The distance to the next band is the least at one k-point, among the states within 0.1 eV of the edge.", "The remaining notes are on the crystal's structure and ground state.", "The gap in r²SCAN is typically 20 to 30% too narrow, by our tests."], "values": {"electron_mass_mₑ": 0.54, "electron_masses_by_direction_mₑ": {"in the ab plane": 0.55, "along c": 0.51}, "electron_density_of_states_mass_mₑ": 0.53, "effective_density_of_conduction_states_at_300_K_per_cm3": 9.8e+18, "conduction_bottom_at": "Γ", "distance_to_the_next_conduction_band_eV": 1.45, "hole_mass_mₑ": 4.6, "hole_masses_by_direction_mₑ": {"in the ab plane": 8.4, "along c": 2.5}, "hole_density_of_states_mass_mₑ": 8.5, "effective_density_of_valence_states_at_300_K_per_cm3": 6.3e+20, "valence_top_at": "M", "distance_to_the_next_valence_band_eV": 0.04}, "structure": {"cell": {"a": 6.789, "c": 10.194}, "sites": [["K", "2a", 0, 0, 0], ["Cd", "2c", "1/3", "2/3", 0], ["P", "6k", 0.4367, 0.062, 0.25], ["O", "6k", 0.4382, 0.299, 0.25], ["O", "12l", 0.0556, 0.3864, 0.1245]], "relaxed_in": "r²SCAN", "starting_structure": "a calculated one from the Materials Project"}, "ground_state": {"method": "r²SCAN", "program": "dft", "energy_above_hull_meV_per_atom": 0, "magnetic_order": "none"}, "run_times": {"this_property": ["r²SCAN single point with band energies, 5 runs (28 atoms, 48 k-points): from 19 s (bands at 21 k-points) to 2.4 min (bands at 320 k-points) on 16 vCPUs (Intel Xeon), summing to 7.2 min.", "BoltzTraP2, band interpolation and Boltzmann transport (28 atoms, 7 bands, 203 irreducible k-points): 5 s on 4 vCPUs (AMD EPYC).", "Together these used 1.9 vCPU-hours."]}}